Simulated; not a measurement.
{"material": "amorphous SiO₂/largely crystalline HfO₂ with an oxide layer of 75% Ho and 25% Nb", "family": "dipole layers between amorphous silica and largely crystalline hafnia", "design": {"dopant": "Nb", "codopant": "Ho", "share": 75}, "added_cations_1e14_per_cm2": {"Ho": 5.44, "Nb": 1.81}, "method": "Learned potentials made this structure. NEP89 quenched the two films, and PET-MAD relaxed them, and then, with every mass set to 25 u, melted the middle of the stack at 5000 K, held it at 3200 K for 4.5 ps, cooled it to 1400 K in 9 ps and then to 100 K, and relaxed it. r²SCAN in our DFT code at 500 eV (PAW, Γ point, dipole correction) then relaxed it for up to 12 steps, towards 0.12 eV/Å. Atoms tagged 0 stayed where the potentials put them, and those tagged 2 moved as one body. The undoped stacks' and crystalline oxides' values were calculated beforehand in our DFT code, with the same PAW files. A threshold shift is the vacuum step of a blank, which is the same stack with a layer of HfO₂, less this stack's. The learned potential is poor for open 4f shells, so it melted Y in place of Ho, and only the DFT relaxation tells the two apart. There Ho is trivalent, with its 4f electrons held in the core, so their levels are left out of the gap.", "check_against_measurements": "This method missed its check: for six elements, differences between mean shifts were 0.32 V off, where 0.25 was allowed and predicting no change gives 0.44. That supports a large change's direction, and not its size. The other quantities are unchecked. No measured shift was compared for Ho. No measured shift was compared for Nb.", "limits": "There is no silicon channel, gate metal or fixed charge, and the layer was put at the interface by hand. The potentials have no explicit long-range electrostatics. PET-MAD's energies favour large dipoles more than r²SCAN's do, so it probably exaggerates differences between layers. The slab's free faces can set its gap. The melt's height is fixed by an assumed volume for each oxide, which the added thickness mostly repeats.", "note": "This is one small glass. Its step scatters from glass to glass by 0.6 to 1.2 V, depending on the layer, so only the mean of many is a prediction. A state's shares are as our DFT code divides it among the atoms, and another division would give other shares.", "caution": "Some of these results are doubtful; see the notes after them.", "zero_of_the_shifts": "The blank only adds HfO₂ to HfO₂, which should shift nothing, yet its vacuum step lies 0.26 ± 0.05 V from that of the stack with no layer, for an unknown cause. So the zero of these shifts is unsure by about that much, and those from the blank were mostly more negative than the measured ones.", "threshold_shift_of_all_cells_V": {"mean": -0.393, "standard_error": 0.077, "cells": 127, "mean_from_the_stack_with_no_layer": -0.137}, "r2SCAN": {"vacuum_step_hafnia_less_silica_eV": -2.039, "slab_gap_eV": 2.851, "highest_filled_state_shares": {"O": 0.95, "Si": 0.05, "Hf": 0.0, "Nb": 0.0, "Ho": 0.0}, "lowest_empty_state_shares": {"O": 0.35, "Si": 0.0, "Hf": 0.07, "Nb": 0.57, "Ho": 0.02}, "threshold_shift_V": 0.112, "largest_force_left_eV_per_angstrom": 0.107, "dopants": {"Ho": {"effective_coordination_number": 5.05, "oxygen_bond_angstrom": 2.241, "share_of_its_oxygens_on_Si": 0.48, "share_of_its_oxygens_on_Hf": 0.43}, "Nb": {"effective_coordination_number": 5.41, "oxygen_bond_angstrom": 1.971, "share_of_its_oxygens_on_Si": 0.0, "share_of_its_oxygens_on_Hf": 0.83}}, "Si_O_Si_bridges": 43, "oxygens_on_one_Si": 11, "O_O_bonds": 0}, "structure_from_the_learned_potentials": {"cell_angstrom": [10.5, 10.5, 29.0], "elements": "O O O O Si O O Si Si Si O O Si O O O O Si Si O O O O O Si Si O Si O O O O O Si Si Si O Si Si Si Si O O O O O O Si O O O O O O O O O O Si Si Si O O Si O O Si O O O Si O O O O O Hf O O Hf O O O O Hf O O O O O O O Hf O Hf O Hf O O Hf O O Hf Hf Hf Hf O Hf Hf O O Hf O O Hf O O O O O O Hf Hf O Hf O O O O O Hf Hf Hf O O Hf O Hf O O Hf O O O O O Nb O O O O O O Ho O Ho Ho Ho O Ho O Ho O O Nb O", "tags": "1011010000011000100100010110010101111111100011011001010111101110100100012111122221221221111122111222111211122112121221212111211212122222122112221111111111111111111111", "positions_angstrom": [[2.899, 7.215, 9.547], [8.428, 9.501, 7.201], [1.282, 2.52, 9.313], [3.211, 6.031, 11.81], [6.46, 1.243, 5.725], [7.762, 7.22, 11.922], [7.334, 5.438, 5.442], [0.918, 10.482, 6.239], [5.293, 10.36, 7.97], [8.407, 6.592, 5.9], [3.147, 2.494, 5.808], [9.01, 8.749, 13.988], [6.785, 8.176, 10.99], [2.041, 4.934, 5.778], [6.105, 4.55, 7.692], [6.341, 0.931, 7.317], [5.048, 0.051, 9.555], [0.314, 2.493, 8.052], [7.405, 8.448, 7.897], [1.877, 9.938, 9.966], [0.814, 1.424, 6.961], [8.409, 8.034, 5.07], [5.873, 8.886, 7.508], [4.715, 5.282, 9.817], [0.693, 5.272, 6.646], [4.294, 0.841, 10.775], [5.491, 1.487, 11.735], [3.574, 0.929, 5.853], [9.287, 2.164, 8.445], [5.525, 2.873, 9.564], [3.861, 0.274, 7.329], [3.734, 10.158, 11.806], [2.281, 0.068, 5.341], [0.585, 9.511, 9.067], [3.452, 10.462, 15.973], [1.715, 5.22, 11.829], [3.804, 9.477, 14.716], [1.322, 6.77, 9.345], [9.229, 1.438, 9.914], [7.989, 7.578, 13.508], [2.054, 10.035, 11.604], [7.872, 6.982, 7.392], [10.147, 10.115, 5.29], [5.003, 0.852, 5.055], [6.692, 9.515, 11.83], [0.278, 7.985, 9.503], [0.218, 3.897, 7.31], [6.512, 2.438, 10.808], [1.396, 0.939, 12.046], [9.927, 5.966, 5.875], [1.153, 6.205, 7.873], [5.249, 7.535, 10.934], [7.592, 0.254, 5.064], [1.629, 8.752, 12.42], [3.555, 4.084, 7.818], [7.666, 1.411, 10.314], [7.009, 3.863, 15.046], [7.083, 3.614, 11.699], [1.423, 2.241, 10.959], [6.264, 4.364, 6.06], [4.051, 6.559, 10.48], [9.854, 10.443, 9.576], [0.964, 5.663, 10.468], [4.898, 4.13, 8.732], [10.095, 2.226, 11.046], [6.743, 2.852, 5.61], [3.355, 4.049, 6.193], [3.135, 1.894, 10.583], [0.94, 9.397, 7.443], [4.732, 4.597, 5.504], [8.635, 9.6, 5.592], [7.415, 8.365, 9.516], [4.564, 9.555, 22.13], [0.168, 7.023, 19.428], [9.917, 0.628, 16.172], [8.429, 4.286, 20.262], [9.61, 4.315, 18.471], [7.333, 0.808, 23.89], [2.035, 9.553, 21.924], [0.793, 2.555, 23.512], [7.333, 7.811, 23.901], [5.654, 2.506, 18.297], [7.332, 4.304, 23.896], [4.89, 4.309, 23.938], [1.851, 2.438, 19.829], [4.889, 7.803, 23.941], [4.568, 2.557, 22.125], [0.657, 4.232, 19.721], [7.986, 5.817, 18.25], [0.208, 2.773, 17.534], [3.106, 7.605, 20.104], [2.859, 5.772, 18.074], [6.038, 2.556, 23.518], [9.811, 9.554, 22.133], [4.415, 4.216, 18.676], [5.271, 6.292, 18.98], [7.069, 2.519, 19.849], [4.891, 0.808, 23.941], [7.284, 6.064, 21.94], [6.036, 9.555, 23.522], [1.938, 6.907, 15.559], [7.9, 7.756, 19.94], [8.498, 9.808, 15.637], [0.788, 6.056, 23.514], [9.57, 0.958, 18.241], [4.441, 0.783, 18.651], [1.924, 4.162, 15.713], [3.45, 7.805, 22.409], [6.032, 6.056, 23.522], [7.576, 0.198, 17.579], [8.485, 0.925, 20.168], [8.697, 7.807, 22.423], [8.29, 2.713, 18.136], [7.282, 9.557, 21.936], [6.91, 5.858, 19.942], [4.567, 6.057, 22.122], [10.145, 4.309, 23.943], [4.832, 4.536, 16.702], [2.086, 7.808, 23.888], [3.29, 0.946, 20.257], [9.813, 6.059, 22.128], [1.848, 6.019, 19.856], [7.302, 9.784, 19.581], [5.982, 0.805, 20.047], [3.453, 4.306, 22.406], [6.557, 7.931, 14.256], [3.152, 2.565, 18.299], [2.039, 2.558, 21.924], [8.564, 8.001, 16.595], [2.086, 4.302, 23.881], [4.111, 7.89, 18.326], [3.455, 0.806, 22.407], [8.701, 4.308, 22.421], [10.146, 0.807, 23.941], [9.815, 2.559, 22.129], [0.791, 9.553, 23.514], [10.178, 5.813, 17.241], [8.703, 0.807, 22.418], [2.086, 0.803, 23.878], [4.58, 7.167, 16.548], [0.85, 2.378, 15.722], [2.037, 6.062, 21.928], [10.144, 7.804, 23.945], [7.288, 2.561, 21.935], [5.848, 4.136, 20.153], [3.265, 9.736, 17.477], [3.239, 5.545, 16.037], [4.208, 5.816, 14.451], [0.58, 1.041, 19.465], [7.146, 0.517, 14.8], [3.146, 4.35, 20.303], [4.742, 0.908, 16.387], [9.346, 9.36, 18.69], [8.313, 3.945, 13.361], [10.083, 3.468, 14.611], [2.821, 7.567, 13.669], [0.116, 5.678, 15.096], [6.622, 2.115, 16.333], [2.221, 0.948, 15.588], [5.625, 10.143, 13.452], [8.462, 6.097, 14.144], [6.242, 5.998, 15.5], [1.12, 5.887, 13.165], [5.473, 9.242, 18.823], [9.215, 7.464, 18.309], [1.712, 3.62, 11.856]]}, "structure_after_r2SCAN": {"cell_angstrom": [10.5, 10.5, 29.0], "elements": "O O O O Si O O Si Si Si O O Si O O O O Si Si O O O O O Si Si O Si O O O O O Si Si Si O Si Si Si Si O O O O O O Si O O O O O O O O O O Si Si Si O O Si O O Si O O O Si O O O O O Hf O O Hf O O O O Hf O O O O O O O Hf O Hf O Hf O O Hf O O Hf Hf Hf Hf O Hf Hf O O Hf O O Hf O O O O O O Hf Hf O Hf O O O O O Hf Hf Hf O O Hf O Hf O O Hf O O O O O Nb O O O O O O Ho O Ho Ho Ho O Ho O Ho O O Nb O", "tags": "1011010000011000100100010110010101111111100011011001010111101110100100012111122221221221111122111222111211122112121221212111211212122222122112221111111111111111111111", "positions_angstrom": [[2.878, 7.212, 9.544], [8.428, 9.501, 7.201], [1.275, 2.497, 9.319], [3.181, 5.995, 11.787], [6.46, 1.243, 5.725], [7.693, 7.096, 11.849], [7.334, 5.438, 5.442], [0.918, 10.482, 6.239], [5.293, 10.36, 7.97], [8.407, 6.592, 5.9], [3.147, 2.494, 5.808], [8.893, 8.594, 13.929], [6.76, 8.127, 10.96], [2.041, 4.934, 5.778], [6.105, 4.55, 7.692], [6.341, 0.931, 7.317], [5.027, 0.017, 9.554], [0.314, 2.493, 8.052], [7.405, 8.448, 7.897], [1.854, 9.904, 9.981], [0.814, 1.424, 6.961], [8.409, 8.034, 5.07], [5.873, 8.886, 7.508], [4.714, 5.266, 9.831], [0.693, 5.272, 6.646], [4.26, 0.797, 10.766], [5.476, 1.424, 11.706], [3.574, 0.929, 5.853], [9.287, 2.164, 8.445], [5.48, 2.829, 9.528], [3.861, 0.274, 7.329], [3.703, 10.116, 11.804], [2.281, 0.068, 5.341], [0.572, 9.492, 9.059], [3.332, 10.269, 15.87], [1.691, 5.168, 11.782], [3.719, 9.278, 14.636], [1.306, 6.766, 9.337], [9.212, 1.408, 9.891], [7.898, 7.41, 13.438], [2.017, 9.984, 11.617], [7.872, 6.982, 7.392], [10.147, 10.115, 5.29], [5.003, 0.852, 5.055], [6.707, 9.44, 11.845], [0.252, 7.969, 9.502], [0.218, 3.897, 7.31], [6.477, 2.375, 10.753], [1.366, 0.893, 12.064], [9.927, 5.966, 5.875], [1.153, 6.205, 7.873], [5.201, 7.546, 10.912], [7.592, 0.254, 5.064], [1.606, 8.699, 12.435], [3.555, 4.084, 7.818], [7.645, 1.362, 10.275], [6.889, 3.718, 14.977], [7.025, 3.57, 11.626], [1.392, 2.191, 10.959], [6.264, 4.364, 6.06], [4.025, 6.545, 10.465], [9.84, 10.422, 9.551], [0.96, 5.622, 10.423], [4.898, 4.13, 8.732], [10.076, 2.172, 11.04], [6.743, 2.852, 5.61], [3.355, 4.049, 6.193], [3.107, 1.855, 10.61], [0.94, 9.397, 7.443], [4.732, 4.597, 5.504], [8.635, 9.6, 5.592], [7.414, 8.364, 9.511], [4.413, 9.324, 21.999], [0.042, 6.791, 19.266], [9.782, 0.432, 16.042], [8.304, 4.063, 20.125], [9.48, 4.108, 18.323], [7.182, 0.578, 23.759], [1.884, 9.322, 21.793], [0.642, 2.325, 23.381], [7.182, 7.58, 23.771], [5.515, 2.278, 18.191], [7.182, 4.073, 23.765], [4.738, 4.078, 23.808], [1.725, 2.234, 19.698], [4.738, 7.572, 23.81], [4.417, 2.327, 21.994], [0.527, 4.018, 19.566], [7.851, 5.592, 18.111], [0.054, 2.576, 17.365], [2.971, 7.377, 19.984], [2.737, 5.539, 17.956], [5.887, 2.325, 23.388], [9.66, 9.324, 22.002], [4.288, 3.997, 18.559], [5.149, 6.079, 18.868], [6.932, 2.291, 19.719], [4.74, 0.577, 23.81], [7.133, 5.833, 21.81], [5.885, 9.324, 23.391], [1.845, 6.688, 15.496], [7.781, 7.53, 19.815], [8.334, 9.64, 15.548], [0.637, 5.825, 23.384], [9.437, 0.762, 18.108], [4.312, 0.555, 18.536], [1.806, 3.928, 15.58], [3.299, 7.575, 22.279], [5.881, 5.826, 23.391], [7.445, -0.008, 17.464], [8.349, 0.704, 20.033], [8.546, 7.576, 22.292], [8.139, 2.509, 17.993], [7.132, 9.326, 21.806], [6.789, 5.635, 19.81], [4.416, 5.827, 21.991], [9.994, 4.079, 23.812], [4.729, 4.311, 16.597], [1.935, 7.578, 23.757], [3.146, 0.731, 20.127], [9.662, 5.828, 21.998], [1.718, 5.797, 19.727], [7.178, 9.556, 19.44], [5.848, 0.568, 19.924], [3.302, 4.076, 22.276], [6.448, 7.735, 14.171], [3.018, 2.357, 18.172], [1.888, 2.327, 21.793], [8.365, 7.794, 16.486], [1.935, 4.072, 23.75], [3.984, 7.664, 18.209], [3.304, 0.575, 22.276], [8.55, 4.077, 22.291], [9.995, 0.576, 23.81], [9.664, 2.329, 21.998], [0.64, 9.322, 23.383], [10.032, 5.606, 17.081], [8.552, 0.576, 22.288], [1.935, 0.573, 23.747], [4.472, 6.942, 16.446], [0.703, 2.157, 15.565], [1.886, 5.831, 21.797], [9.993, 7.573, 23.815], [7.137, 2.331, 21.804], [5.727, 3.918, 20.024], [3.145, 9.524, 17.362], [3.124, 5.302, 15.912], [4.106, 5.6, 14.354], [0.428, 0.867, 19.338], [7.008, 0.382, 14.727], [3.009, 4.121, 20.182], [4.612, 0.721, 16.282], [9.231, 9.145, 18.552], [8.185, 3.825, 13.314], [9.966, 3.296, 14.481], [2.746, 7.431, 13.641], [0.042, 5.451, 14.969], [6.463, 1.967, 16.223], [2.087, 0.729, 15.489], [5.516, 10.005, 13.385], [8.399, 5.932, 14.058], [6.106, 5.832, 15.415], [1.074, 5.836, 13.106], [5.361, 8.998, 18.698], [9.077, 7.25, 18.16], [1.686, 3.574, 11.848]]}, "notes_on_the_results": {"known_limit": "Where our DFT code holds a lanthanide's 4f shell in the core, it uses pslibrary's PAW files with an added f projector. That projector was set by agreement with VASP, so a repeat in VASP isn't wholly independent. "}, "run_times": ["melt and quench of 2 cells with the learned potential PET-MAD, 64 runs (166 atoms): 2,017 to 4,886 s each on 4 vCPUs (AMD EPYC, Intel Xeon).", "r²SCAN relaxation in our DFT code, 128 runs (166 atoms): 128 to 1,450 s each on 16 vCPUs (AMD EPYC, Intel Xeon).", "HSE06 single point in our DFT code, 4 runs (166 atoms): 413 to 630 s each on 16 vCPUs (AMD EPYC)."]}